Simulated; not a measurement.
{"formula": "HgBeS2", "space_group": "I-42d", "property": "point defect", "of": {"defect": "F on S's site"}, "method": {"name": "r²SCAN supercell at one k-point, searched from several starting structures in PBEsol, corrected for its size, and set against HSE06's band edges", "program": "VASP 6.6.1, with our DFT code for the band edges and the permittivity, and pydefect 0.10.1 for the correction"}, "notes": ["Charges from +1 to −3 were calculated, in a supercell of 48 atoms whose images lie 10.1 Å apart. There, at one mean-value k-point, away from Γ, VASP relaxed 19 defect structures with PBEsol, and then, with r²SCAN, the best at each charge that the defect held. A relaxation stops, often at its first step in the second functional, once it is predicted to gain under 4 meV more in the first or 8 meV in the second, and that gain is counted. One that runs out of steps may have up to 50 meV left. The size correction (after Kumagai and Oba) uses a static permittivity of 12.8 to 19.1 by axis.", "F₂ is taken as no richer than at 1000 K and 1 bar, and all else is at 0 K.", "The remaining notes are on the crystal's structure and ground state.", "The gap in r²SCAN is typically 20 to 30% too narrow, by our tests."], "caution": "Some of these results are doubtful; see the notes after them.", "structure": {"cell": {"a": 5.481, "c": 10.228}, "sites": [["Hg", "4a", 0, 0, 0], ["Be", "4b", 0, 0, 0.5], ["S", "8d", 0.3182, 0.25, 0.125]], "relaxed_in": "r²SCAN", "starting_structure": "a calculated one from the Alexandria database"}, "values": {"host_band_gap_eV": 2.5, "stable_charges": [1, -1], "transition_levels": [{"charges": "+1/-1", "above_valence_band_eV": 1.58, "below_conduction_band_eV": 0.91}], "formation_energy_with_fermi_level_at_valence_band_top_eV": {"+1": 0.01, "-1": 3.18, "-2": 6.17}, "formation_energy_with_fermi_level_in_mid_gap_eV": 1.26, "growth_for_these_energies": {"favours_the_defect": "most", "chemical_potentials_from_elements_at_0_K_eV": {"F": -4.27, "S": -0.48}, "in_equilibrium_with": ["the phases into which the crystal would decompose, in its place", "elemental Hg", "solid BeS from the Materials Project", "solid HgS from the Materials Project", "solid BeF₂ from the Materials Project"]}}, "ground_state": {"method": "r²SCAN", "program": "our DFT code", "energy_above_hull_meV_per_atom": 45, "magnetic_order": "none"}, "notes_on_the_results": {"notes": ["Aligned by the mean electrostatic potential, HSE06's valence-band top lies 0.40 eV below r²SCAN's, and its conduction-band bottom 0.18 eV above r²SCAN's, whose gap is 1.91 eV with the supercell's settings. These values leave out spin–orbit coupling, which hardly changes the ground state's gap. Unless it is said below, a deep level stays put while those edges move, so its depth changes by that edge's shift.", "The level (+1/−1) takes more than one electron at once (negative U), and there the charge 0 lies 0.23 eV higher with its electron self-trapped (and its self-interaction taken out).", "At a charge of +1, it has 2 Be at 1.64 Å, where S had 2 Be at 2.12 Å and 2 Hg at 2.56 Å (of which 2 Hg are now 3.46 Å away), and lies 0.6 Å off the site. At a charge of −1, it has 2 Be at 1.63 Å, where S had 2 Be at 2.12 Å and 2 Hg at 2.56 Å (of which 2 Hg are now 2.94 Å away), and lies 1.0 Å off the site.", "These energies put the crystal 45 meV per atom above its competing phases of other formulas, so it is taken as level with them, which narrows the chemical potentials' range or fixes them.", "The following capture's numbers are only for information, and aren't settled, since one of its two states is never stable. At a charge of 0 the defect can capture a hole from the valence-band top, which frees 1.81 eV. The atoms then move, by 11.7 amu^½ Å in mass-weighted distance, and give 0.93 eV to phonons, so the emission peaks at 0.88 eV. Of that relaxation, 0.15 eV is the correction for the cell's size, mostly for the ions' polarisation beyond it. The motion and its forces are only those within the cell. By the forces that set off that motion, the phonons' mean energy is 22 meV, and so the Huang–Rhys factor is 42. That makes the band 0.34 eV wide at half its height in the cold, and 0.53 eV at 300 K. The two states' parabolas cross 0.21 eV up, which is the classical barrier to capture without light. Any error in HSE06's gap passes into these energies. This capture is at the level (+1/0), 1.81 eV above the valence-band top and 0.68 eV below the conduction-band bottom. That isn't among the levels above, since the state at a charge of 0 misses being stable by 0.23 eV where it comes nearest. In that state the electron traps itself. 39% of its orbital is on one Hg, with 33% in all on three S nearby. The Hg's 3 bonds to S, of 2.46 to 2.49 Å, lengthen by between 0.18 and 0.31 Å. The Hg moves 0.78 Å relative to those neighbours.", "With the Fermi level at the valence-band top, the formation energy is 1.83 eV at a charge of 0 and 9.23 eV at −3. By these runs those charges are never stable, and in a larger cell the defect may not keep −3.", "Only the nearest neighbours are listed, so longer bonds may be left out. HSE06 often makes so wide a gap too narrow, by a few tenths of an eV or, in the widest, by over 2 eV, so levels may lie further from one edge or both than is given, and one just inside the true gap may be missed. The edges' error also passes into the formation energies of charged states, and of those with a shallow or localised carrier."], "on_the_method": {"known_error": "Twenty donors' levels were 0.15 eV from measured ones on average, but the seven deeper than 0.1 eV were 0.4 off and the worst 1.4; formation energies were 0.5 eV off for Schottky and Frenkel pairs, nearly all in halides, and a like calculation of neutral oxygen vacancies was 0.8 eV off."}}, "run_times": {"this_property": ["Our DFT code, r²SCAN single point (8 atoms, 75 k-points): 5 s on 4 vCPUs (Intel Xeon).", "Our DFT code, HSE06 single point with band energies (8 atoms, 75 k-points, bands at 1 k-point): 31 s on 16 vCPUs (Intel Xeon).", "Our DFT code, r²SCAN single point with band energies (8 atoms, 147 k-points, bands at 4 k-points): 4 s on 4 vCPUs (AMD EPYC 9R45).", "Our DFT code, r²SCAN DFPT Γ-point phonons, permittivity and Born charges with their ground state (8 atoms, 5×5×5 k-mesh, further k-points of its own for the field's response): 23 s on 16 vCPUs (AMD EPYC).", "Our DFT code, r²SCAN DFPT Γ-point phonons with their ground state (8 atoms, 432 k-points): 28 s on 16 vCPUs (AMD EPYC).", "pydefect, finite-size charge corrections, 26 runs: 1 to 3 s each on 4 vCPUs (AMD EPYC), summing to 44 s.", "Its runs, timed or not, include those on the perfect crystal, and any on an element, but not those behind its hull of competing phases."]}}